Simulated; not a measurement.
{"film": "IrAl", "face": "IrAl(110)", "precursor": "Ir(acac)(CO)2", "co_reactants": ["AlH3(N(CH3)3)"], "abbreviations": {"Hacac": "acetylacetone (enol), C5H8O2", "acac": "acetylacetonate, C5H7O2"}, "about": "A calculated cycle of thermal atomic layer deposition (ALD), in growth on one face of the film itself, so it says nothing of nucleation on another material. Its values are calculated, and use a measurement only where they say so. The precursor and the process may never have been tried, and volatility wasn't calculated. * marks an adsorbed species, (g) a gas and (s) a solid. Formulas show which atoms are joined, and no multiple bonds.", "caveat": "In rev-vdW-DF2's tests of this slab with Cl, CO and an adatom, a finer k-mesh than the energies' moved an energy of adsorption by up to 0.04 eV (2.2%), a wider cell (where the site was the same) by 0.02 eV (1.0%), and more held layers by 0.08 eV (4.1%), where the percentages are of those energies' mean size.", "series": ["Thermal ALD on IrAl(110) with AlH3(N(CH3)3), in which the metal's precursor changes", "Thermal ALD on IrAl(110) from Ir(acac)(CO)2, in which the co-reactant changes", "Thermal ALD from Ir(acac)(CO)2 and AlH3(N(CH3)3), in which the film or its face changes"], "conditions": "Ir(acac)(CO)2 at 10 Pa for 2 s, then AlH3(N(CH3)3) at 100 Pa for 10 s, each followed by 5 s in vacuum.", "method": {"slab": "The slab was cut from the crystal at rev-vdW-DF2's lattice (a = 3.006 Å), and is 6.5 Å thick, with its lowest 50% of atoms held and Al and Ir outermost. In rev-vdW-DF2 it had the lowest surface energy, by only 1 to 3%, of 8 endings of 5 low-index faces that aren't polar, each in its smallest cell, at chemical potentials midway between those of the film's equilibria with its two neighbouring solids.", "dft": "Plane-wave PAW DFT in our DFT code. Each adsorbed fragment and each step was calculated alone on a slab about 11 to 14 Å wide. Learned potentials proposed poses and paths, and rev-vdW-DF2 gave the structures and the adsorbates' harmonic vibrations. r²SCAN+rVV10, optB88-vdW and RPBE are single points on those. optB88-vdW is close kin to rev-vdW-DF2, so their agreement shows little. RPBE has no dispersion, and can leave a molecule unbound on those structures, which acts as a false barrier to its landing, so its kinetics means little for bulky precursors.", "network": "The steps were listed by rule: the loss of each ligand, the scissions of small fragments, chosen transfers of H and of ligands, and the ways to volatile products. A step outside that list may be faster. A metal complex or silane that any of our cycles doses is taken only in the pose in which it lands, even where a step makes it on the face. Some have a form that is lower by 0.2 to about 2 eV, so such a step can be far too slow. A larger ligand breaks down only by the one or two routes that a rough search with the learned potential PET-MAD found easiest, and takes H in one order. That choice matters: for one Ru precursor, adding other cycles' carbon fragments cut the growth 7 to 600 times, and the precursor's own deposition thousands of times. The co-reactant by itself runs on all this cycle's steps, which depend on the precursor's ligands, so its own deposit, and whether growth counts as self-limited, can differ greatly between cycles on one face.", "rates": "Harmonic transition-state theory, on the adsorbates' own modes less a saddle's lowest, with those under 50 cm⁻¹ raised to that, and ideal gases with their full entropy. There's no tunnelling, and equivalent paths count once. Diffusion and a molecule's landing in its adsorbed state are assumed to have no barrier. An atom joins or leaves a solid, with no barrier, as a bare adatom. On a flat face a lone one usually lies well above the solid, so the last ligand may leave more easily at a real step or island. A metal atom can also do so with one of the face's O, as at a kink, and in a further run with one halogen. Either can give etching, which may or may not be real. Where DFT's layers of a compound film's own elements, or of Al or Zn, gather into islands, atoms also pass straight between those and the solids, which can speed etching as well as growth, though a step's values are a lone adatom's. Other atoms first have to leave theirs.", "simulation": "Our own mean-field rate equations, with 15 sites a nm² and nothing fitted to measurements, ran from the clean face for up to 100 cycles. Residues can go on building up for thousands, so even a growth that isn't marked as still changing may later fall, or stop. By-products never return, one with a metal, Si or B but no C or H leaves no faster than its vapour pressure in that functional allows (where it isn't also a reactant, and the calculated solids and 100 Pa of O2 can make it up; RPBE's is often many powers of ten above the others', and can give false etching), and the face keeps its structure. In a cycle, residues stay on top and block the face, and a solid that their chemical potentials favour is only noted. The precursor was also run by itself, on the steps that all its cycles on this face share, and once more with its metal's carbides, nitrides, oxides and phosphides free to grow and one atomic layer of the film within reach. Any carbon of its own can also become graphite, with no barrier, in a third such run, and in no other. In those three its own O, and its N except on a nitride, are crowded as its other fragments are. No other solid has a surface of its own, so the model can miss the growth of an oxide that ends a real window. The cycles ended sooner only where they repeated exactly, or were very slow to integrate. Any others are marked as still changing if their deposit varied by over 5% plus 0.005 atoms a nm² in the last 30, unless they swing. A swing's mean can depend on the time steps. The metal and each calculated compound of the film's two elements can grow, with no barrier to nucleation or to mixing, though a bare metal atom reaches a compound only through its pure solid, and one atomic layer of the earlier film can react in each cycle, or in the whole of a reactant's run by itself. Many windows rest on that depth. Bare foreign adatoms that are under 1e-20 a site name no solid, unless the face also holds islands of them, or bare carbon chains.", "crowding": "A fragment's binding weakens as in DFT's layers of it, or of one with the same two or more atoms other than H, and steeply beyond the densest, which a small cell can make too sharp for a large ligand. Any other, and NH3, is raised by the layer's spreading pressure times its van der Waals footprint, and if it's volatile by at most its binding. Any attraction in DFT's layers is left out, unless single atoms gather into islands. A gas with a calculated vapour pressure counts as volatile above 1e-4 Pa, a sharp switch that can itself start or stop the growth. Only this cycle's own layers lend their curves, so another cycle on this face may crowd the same fragment differently. A molecule that may lie on top of the layer takes almost no room, so one that evaporates slowly can pile up past a layer. A metal complex's saddle is raised as its reactants are, and any other by the mean of its two sides. There are no hydrogen bonds between unlike species, so NH3 and H2O are hindered too much. In 5678 of our rev-vdW-DF2 calculations of a fragment or a saddle in a layer of another, made after this rule was chosen, the mean rise was 0.52 eV, and 0.80 eV by this rule, whose mean error was 0.50 eV (77% of the rises' mean size). 40% of those layers were of O, CO, Cl or F, and 75% on pure metals. A full layer can jam, since a step's products need their whole size in it, which can give a false lack of growth. Growth can be very sensitive to those sizes: making one residue 7% smaller cut one cycle's a hundredfold, and giving fragments that differ only in H their own sizes, in place of one, moved some onsets by over 200 K, in several functionals alike. The model also assumes that H crowds only H, that bare metal atoms crowd only each other, that a co-reactant's own O, N, halogen, Si, B, Al or Zn species crowd only each other (but for O beside a halide or oxide precursor), and that all the rest crowd each other. In DFT's layers those groups do crowd each other. The assumption stands in for a real layer's defects and for reactions on top of it, so the groups' amounts can add up to more than a real face holds. One further run has a single group. Where a layer was calculated in two cells, and its lone fragment binds more strongly in the wider one than in the narrower, that gain is left out, as is any smaller repulsion. Once off its Al, the alane's amine is crowded with the precursor's residues, on its own layer's curve, but is raised by at most its binding."}, "checks_against_measurements": ["This model missed our pass mark against published processes (70% of each outcome right, and temperatures within 50 K, better than guessing their median and 75% in order). So did an earlier version, whose cases guided its changes. It ran at its own doses, on flat faces, and is fitted to no case, but wasn't built blind to any. Growth counted, self-limited or not, at any temperature that the paper tried, unless one foreign solid stayed favoured. The figures are rev-vdW-DF2's. Its new cases are too few for a pass. Of 6 processes that grew the metal, it grew it in 3, but all of those are just old cases with one more dose. In 6 that grew an oxide or a nitride, it grew no metal, but nothing else either. For 7 precursors, its temperatures of decomposition were a mean 219 K from the published ones (42% of the absolute temperature; +162 K with its sign), or 120 K (23%; +40 K) if their carbon can become graphite, against 85 K for guessing their median. Many of the published ones are only upper bounds, and one is disputed. On the old cases, which are no test of the changes, it grew the metal in 19 of the 24 that did (RPBE in 4, and rev-vdW-DF2 in 2 if every adsorbate crowds every other), and wrongly in 3 of the 11 that didn't. It was off by 78 K (16%; +58 K) in 18 lowest reported temperatures of growth, against 47 K for guessing, and by 267 K (50%; +255 K) in 8 of decomposition, or 126 K (24%; +37 K) with graphite, against 86 K. Temperatures outside 50 to 650 °C count as those ends, and without graphite 9 of the 15 precursors didn't decompose below 650 °C. Most of the processes that grew the metal burn the ligands of Ru, Rh or Ir, and none confirms the model's growth from a chloride, or of a silicide or an aluminide.", "Against the tabulated enthalpies of 26 whole reactions of 12 precursors (halides, carbonyls and RuO₄), for each molecule of precursor, the mean absolute error was 1.57 eV (47% of the mean size) in rev-vdW-DF2, 1.59 (47%) in r²SCAN+rVV10, 1.94 (57%) in optB88-vdW and 1.76 (52%) in RPBE. Every one was too far uphill in every method, so the methods' spread doesn't show this error. VASP repeated three of them in all but RPBE, and was a further 0.05 to 0.36 eV uphill (2% to 13% of the error). In rev-vdW-DF2, 93 differences between them of over 0.3 eV (5.1 on average) were 15% off, and 95% had the right sign. So rev-vdW-DF2 missed our pass mark (0.5 eV and 15%). For 3 that burn two precursors' ligands, the mean absolute error was 5.53 eV (8.9% of the mean size) in rev-vdW-DF2, 4.46 (7.1%) in r²SCAN+rVV10, 5.67 (9.1%) in optB88-vdW and 4.88 (7.8%) in RPBE. So rev-vdW-DF2 missed our pass mark (the same).", "Against 15 barriers of small molecules on Ru, Rh, Ir and NiAl, derived from measurements (three are those of functionals that match molecular beams, one of them RPBE), the mean absolute error was 0.41 eV (46% of the mean size) in rev-vdW-DF2, 0.50 (55%) in r²SCAN+rVV10, 0.35 (39%) in optB88-vdW and 0.16 (18%) in RPBE. On average rev-vdW-DF2 put the 7 from the gas 0.56 eV (77%) too low, the 5 splittings on the surface 0.29 eV (31%) too low and the 3 recombinations 0.28 eV (22%) too high. In rev-vdW-DF2, 29 differences between them of over 0.2 eV (0.87 on average) were 58% off, and 86% had the right sign. So rev-vdW-DF2 missed our pass mark (0.2 eV and 25%, with differences under 50% off and 85% right in sign). RPBE met it. Trends between faces are barely tested. No measured case had a halogen, a precursor or a large ligand, or was on Mo or a silicide.", "Against 9 binding energies of H, O and small molecules on Ru, Rh and Ir, derived from measurements, the mean absolute error was 0.33 eV (29% of the mean size) in rev-vdW-DF2, 0.49 (43%) in r²SCAN+rVV10, 0.33 (29%) in optB88-vdW and 0.29 (25%) in RPBE. In rev-vdW-DF2, all of them were too strong. RPBE's error is mostly that of NH₃ and two alkanes, which it binds too weakly or not at all. In rev-vdW-DF2, 7 differences between them of over 0.2 eV (0.61 on average) were 25% off, and 100% had the right sign. So rev-vdW-DF2 missed our pass mark (0.2 eV and 25%, with differences under 50% off and 85% right in sign). Trends between faces are barely tested. No measured case had a halogen, a precursor or a large ligand, or was on Mo or a compound."], "this_network": {"fragments": 102, "steps": {"with a saddle": 151, "with an estimated top": 3, "left out for want of a value": 1}, "layers": 20, "left_out": ["AlH2(acac)* → AlH2* + acac*"]}, "how_steps_are_given": "Each functional's list is the reaction energy and the barrier (electronic, in eV), and log10 of the rate constant per second at 200, 300 and 400 °C. All are for the bare face, and count from reactants that lie apart, so crowding changes them. A rate is the constant times each reactant's coverage, and a landing's is for one site at its dose's pressure. The bonds and the prefactor are rev-vdW-DF2's, and the prefactor goes with the electronic barrier at 300 °C. The lists of fastest steps rank only scissions, chosen transfers and desorption, and not additions or most other reverse steps, which may be faster.", "cycle": {"simulation": "rev-vdW-DF2's at 275 °C", "outcome": "the cycles deposit an excess of the co-reactant's metal, off the film's composition, with solid Al2O3 favoured; the co-reactant by itself, from the clean face, goes on depositing its own metal", "its last cycle's balance for each Ir atom, to two figures, without traces but with side reactions, which an endless supply of gas can make huge": "Ir(acac)(CO)2(g) + 280000 AlH3(N(CH3)3)(g) → 0.48 Ir2Al9(s) + 0.034 IrAl3(s) + 280000 Al(s) + 0.96 AlH2(acac)(g) + 280000 N(CH3)3(g) + 0.48 HCN(g) + 2 CO(g) + 420000 H2(g) + 0.93 CH4(g) + 0.078 H2O(g)", "doubt": "For its gases to leave at 275 °C, the model's crowding has to weaken their binding: AlH2(acac)'s by at least 1.6 eV. On a real face they may stay, or react in another way.", "route": "One closed route along that cycle's net flows, for one unit of Ir2Al9. Others run beside it, so its net reaction needn't be the balance.", "net": {"reaction": "2 Ir(acac)(CO)2(g) + 11 AlH3(N(CH3)3)(g) → Ir2Al9(s) + 2 AlH2(acac)(g) + 11 N(CH3)3(g) + 4 CO(g) + 29/2 H2(g)", "electronic energy, and free energy at 200, 300 and 400 °C with each gas at 1 bar, in eV": {"rev-vdW-DF2": [-5.51, -17.3, -19.55, -21.82], "r²SCAN+rVV10": [-5.38, -17.16, -19.42, -21.69], "optB88-vdW": [-3.95, -15.73, -17.99, -20.26], "RPBE": [-7.4, -19.19, -21.44, -23.72]}, "agreement": "The functionals agree on the sign at 300 °C, where they differ by up to 3.45 eV, or 18% of its mean size.", "by_other_methods": {"about": "Enthalpy at 298 K, partly from measurement. The gases and the solid's free atoms are in each method, in Gaussians, with rev-vdW-DF2's vibrations. The atoms condense by their elements' measured enthalpies of sublimation (CRC Handbook, 2000), and a compound forms from its elements in rev-vdW-DF2. It has no spin–orbit coupling, whose lowering of a heavy atom would put deposition further downhill. No rate or simulation uses it. Against the tabulated enthalpies of 12 reductions of gaseous halides and oxides by H₂, the mean absolute error was 0.46 eV (20% of the mean size) in ωB97M-V, 0.55 (23%) in ωB97M(2) and 0.35 (15%) in CCSD(T). So ωB97M-V missed our pass mark (0.5 eV and 15%). On the 26 reactions by which the slabs' methods were checked, the mean absolute error was 0.72 eV (21% of the mean size) in ωB97M-V, 0.85 (25%) in ωB97M(2) and 0.32 (9.4%) in CCSD(T). On the 3 that burn ligands, the mean absolute error was 1.68 eV (2.7% of the mean size) in ωB97M-V, 1.68 (2.7%) in ωB97M(2) and 0.32 (2.1%) in CCSD(T) (on the 1 that gave a value). No scored case had Rh or Ir.", "enthalpy_at_25_°C_eV": {"CCSD(T)": -5.42, "ωB97M-V": -5.55, "ωB97M(2)": -3.95}}}, "doses": [{"dose": "Ir(acac)(CO)2", "sum": "2 Ir(acac)(CO)2(g) + 11 Al* → Ir2Al9(s) + 2 Al(acac)* + 4 CO(g)", "steps": [{"step": "Ir(acac)(CO)2(g) → Ir(acac)(CO)2*", "times": "2", "rev-vdW-DF2": [-2.72, 0.0, 3.6, 3.6, 3.6], "r²SCAN+rVV10": [-3.15, 0.0, 3.6, 3.6, 3.6], "optB88-vdW": [-2.68, 0.0, 3.6, 3.6, 3.6], "RPBE": [-0.92, 0.0, 3.6, 3.6, 3.6]}, {"step": "Ir(acac)(CO)2* → Ir(acac)(CO)* + CO*", "times": "2", "rev-vdW-DF2": [-0.54, 0.53, 7.5, 8.5, 9.2], "r²SCAN+rVV10": [-0.71, 0.53, 7.5, 8.5, 9.2], "optB88-vdW": [-0.46, 0.49, 7.9, 8.8, 9.5], "RPBE": [-0.02, 0.42, 8.6, 9.4, 10.0], "bonds_at_the_saddle": "Ir–C 3.19 Å", "log10_prefactor": 13.1}, {"step": "Ir(acac)(CO)* → Ir(CO)* + acac*", "times": "2", "rev-vdW-DF2": [0.06, 0.86, 5.6, 7.2, 8.3], "r²SCAN+rVV10": [0.21, 1.08, 3.3, 5.3, 6.7], "optB88-vdW": [-0.01, 0.71, 7.3, 8.6, 9.5], "RPBE": [-0.08, 0.28, 11.8, 12.3, 12.7], "bonds_at_the_saddle": "Ir–O 3.54 Å", "log10_prefactor": 14.8}, {"step": "Al* + acac* → Al(acac)*", "times": "2", "rev-vdW-DF2": [-1.41, 3.2, 5.1, 6.5], "r²SCAN+rVV10": [-1.5, 1.2, 1.6, 3.9, 5.4], "optB88-vdW": [-1.55, 0.95, 4.2, 6.0, 7.3], "RPBE": [-2.44, 0.68, 7.1, 8.4, 9.3], "bonds_at_the_saddle": "Al–O 3.12 Å", "log10_prefactor": 14.4}, {"step": "Ir(CO)* → Ir* + CO*", "times": "2", "rev-vdW-DF2": [0.16, 0.66, 5.6, 6.8, 7.7], "r²SCAN+rVV10": [0.14, 0.62, 6.0, 7.2, 8.0], "optB88-vdW": [0.18, 0.73, 4.9, 6.2, 7.2], "RPBE": [0.21, 0.85, 3.6, 5.1, 6.2], "bonds_at_the_saddle": "Ir–C 2.38 Å", "log10_prefactor": 12.6}, {"step": "CO* → CO(g)", "times": "4", "rev-vdW-DF2": [2.19, 2.19, -6.7, -2.8, -0.1], "r²SCAN+rVV10": [2.42, 2.42, -9.0, -4.7, -1.7], "optB88-vdW": [2.11, 2.11, -5.8, -2.0, 0.6], "RPBE": [1.85, 1.85, -3.1, 0.2, 2.5], "log10_prefactor": 16.5}, {"step": "Ir* → Ir(s)", "times": "2", "reaction_energy_eV": {"rev-vdW-DF2": -1.71, "r²SCAN+rVV10": -1.82, "optB88-vdW": -1.55, "RPBE": -1.53}}, {"step": "2/9 Ir(s) + Al* → 1/9 Ir2Al9(s)", "times": "9", "reaction_energy_eV": {"rev-vdW-DF2": 0.24, "r²SCAN+rVV10": 0.26, "optB88-vdW": 0.23, "RPBE": 0.05}}]}, {"dose": "AlH3(N(CH3)3)", "sum": "11 AlH3(N(CH3)3)(g) + 2 Al(acac)* → 2 AlH2(acac)(g) + 11 Al* + 11 N(CH3)3(g) + 29/2 H2(g)", "steps": [{"step": "AlH3(N(CH3)3)(g) → AlH3(N(CH3)3)*", "times": "11", "rev-vdW-DF2": [-3.66, 0.0, 4.9, 4.9, 4.9], "r²SCAN+rVV10": [-4.23, 0.0, 4.9, 4.9, 4.9], "optB88-vdW": [-3.49, 0.0, 4.9, 4.9, 4.9], "RPBE": [-2.75, 0.0, 4.9, 4.9, 4.9]}, {"step": "AlH3(N(CH3)3)* → AlH2(N(CH3)3)* + H*, with no saddle by assumption", "times": "11", "note": "Many starts of AlH3(N(CH3)3)* fell apart as they relaxed on the learned potential PET-MAD, so the simulation lets it split and rejoin with no saddle, beside any path that has one. DFT didn't test that.", "reaction_energy_eV": {"rev-vdW-DF2": -0.14, "r²SCAN+rVV10": -0.12, "optB88-vdW": -0.15, "RPBE": -0.15}}, {"step": "AlH2(N(CH3)3)* → AlH(N(CH3)3)* + H*", "times": "11", "rev-vdW-DF2": [-0.18, 0.2, 11.4, 11.7, 11.9], "r²SCAN+rVV10": [-0.31, 0.22, 11.2, 11.5, 11.8], "optB88-vdW": [-0.06, 0.23, 11.1, 11.4, 11.7], "RPBE": [-0.17, 0.2, 11.4, 11.7, 11.9], "bonds_at_the_saddle": "Al–H 3.03 Å", "log10_prefactor": 13.5}, {"step": "AlH(N(CH3)3)* → AlH* + N(CH3)3*", "times": "11", "rev-vdW-DF2": [0.25, 0.84, 3.6, 5.1, 6.2], "r²SCAN+rVV10": [0.47, 1.1, 0.8, 2.8, 4.2], "optB88-vdW": [0.11, 0.71, 5.0, 6.3, 7.2], "RPBE": [0.42, 0.94, 2.5, 4.2, 5.4], "bonds_at_the_saddle": "Al–N 3.23 Å", "log10_prefactor": 12.5}, {"step": "N(CH3)3* → N(CH3)3(g)", "times": "11", "rev-vdW-DF2": [1.11, 1.11, 5.9, 7.8, 9.0], "r²SCAN+rVV10": [1.22, 1.22, 4.8, 6.8, 8.2], "optB88-vdW": [1.21, 1.21, 4.9, 6.9, 8.3], "RPBE": [0.21, 0.21, 13.0, 13.1, 13.1], "log10_prefactor": 17.6}, {"step": "AlH* → Al* + H*", "times": "11", "note": "Its top isn't a converged saddle, but is held where a learned potential's was.", "rev-vdW-DF2": [-0.11, 0.35, 9.6, 10.2, 10.7], "r²SCAN+rVV10": [-0.11, 0.36, 9.4, 10.1, 10.6], "optB88-vdW": [-0.04, 0.44, 8.6, 9.4, 10.0], "RPBE": [0.02, 0.48, 8.2, 9.1, 9.7], "log10_prefactor": 13.3}, {"step": "Al(acac)* + H* → AlH(acac)*", "times": "2", "rev-vdW-DF2": [0.04, 0.22, 10.9, 11.2, 11.5], "r²SCAN+rVV10": [0.0, 0.21, 11.0, 11.4, 11.6], "optB88-vdW": [0.04, 0.25, 10.6, 11.0, 11.3], "RPBE": [0.04, 0.25, 10.5, 11.0, 11.2], "bonds_at_the_saddle": "Al–H 3.02 Å", "log10_prefactor": 13.2}, {"step": "AlH(acac)* + H* → AlH2(acac)*", "times": "2", "rev-vdW-DF2": [0.17, 0.33, 9.4, 10.0, 10.4], "r²SCAN+rVV10": [0.13, 0.31, 9.6, 10.1, 10.5], "optB88-vdW": [0.17, 0.36, 9.1, 9.7, 10.1], "RPBE": [0.17, 0.36, 9.1, 9.7, 10.1], "bonds_at_the_saddle": "Al–H 2.80 Å", "log10_prefactor": 12.9}, {"step": "AlH2(acac)* → AlH2(acac)(g)", "times": "2", "rev-vdW-DF2": [3.68, 3.68, -20.6, -13.9, -9.3], "r²SCAN+rVV10": [4.31, 4.31, -27.2, -19.4, -13.9], "optB88-vdW": [3.53, 3.53, -19.0, -12.6, -8.1], "RPBE": [2.8, 2.8, -11.2, -6.2, -2.7], "log10_prefactor": 18.5}, {"step": "2 H* → H2*, with no saddle by assumption", "times": "29/2", "note": "Many starts of H2* fell apart as they relaxed on the learned potential PET-MAD, so the simulation lets it split and rejoin with no saddle, beside any path that has one. DFT didn't test that.", "reaction_energy_eV": {"rev-vdW-DF2": 1.2, "r²SCAN+rVV10": 1.43, "optB88-vdW": 1.09, "RPBE": 1.04}}, {"step": "H2* → H2(g)", "times": "29/2", "rev-vdW-DF2": [0.04, 0.04, 11.7, 11.6, 11.5], "r²SCAN+rVV10": [0.04, 0.04, 11.7, 11.6, 11.5], "optB88-vdW": [0.06, 0.06, 11.5, 11.5, 11.4], "RPBE": [-0.01, 0.0, 12.2, 12.0, 11.9], "log10_prefactor": 11.9}]}]}, "competing_reactions": {"fastest_steps_of_each_reactant_and_ligand": {"Ir(acac)(CO)2*": [{"step": "Ir(acac)(CO)2* → Ir(acac)(CO)* + CO*", "values": "as above"}, {"step": "Ir(acac)(CO)2* → Ir(CH3C(O)CHC(CH2)O)(CO)2* + H*", "rev-vdW-DF2": [-0.55, 0.75, 5.4, 6.5, 7.2], "r²SCAN+rVV10": [-0.6, 0.77, 5.2, 6.3, 7.1], "optB88-vdW": [-0.47, 0.84, 4.5, 5.7, 6.6], "RPBE": [0.13, 1.39, -1.4, 0.8, 2.4], "bonds_at_the_saddle": "C–H 1.51 Å", "log10_prefactor": 13.1}, {"step": "Ir(acac)(CO)2* → Ir(CO)2* + acac*", "note": "Its top is the highest of several saddles.", "rev-vdW-DF2": [-0.51, 0.95, 1.7, 3.4, 4.6], "r²SCAN+rVV10": [-0.5, 1.06, 0.6, 2.5, 3.8], "optB88-vdW": [-0.51, 0.9, 2.3, 3.9, 5.0], "RPBE": [-0.12, 1.48, -4.0, -1.3, 0.6], "bonds_at_the_saddle": "Ir–O 2.10 Å", "log10_prefactor": 11.8}, {"step": "Ir(acac)(CO)2* → Ir(acac)(CO)2(g)", "rev-vdW-DF2": [2.72, 2.72, -9.5, -4.6, -1.1], "r²SCAN+rVV10": [3.15, 3.15, -14.1, -8.4, -4.4], "optB88-vdW": [2.68, 2.68, -9.1, -4.2, -0.8], "RPBE": [0.92, 0.92, 9.6, 11.2, 12.3], "log10_prefactor": 19.3}], "AlH3(N(CH3)3)*": [{"step": "AlH3(N(CH3)3)* → AlH2(N(CH3)3)* + H*, with no saddle by assumption", "values": "as above"}, {"step": "AlH3(N(CH3)3)* → AlH2(N(CH3)3)* + H*", "rev-vdW-DF2": [-0.14, 0.16, 11.9, 12.1, 12.3], "r²SCAN+rVV10": [-0.12, 0.18, 11.7, 12.0, 12.2], "optB88-vdW": [-0.15, 0.18, 11.7, 11.9, 12.1], "RPBE": [-0.15, 0.15, 12.0, 12.2, 12.3], "bonds_at_the_saddle": "Al–H 2.82 Å", "log10_prefactor": 13.5}, {"step": "AlH3(N(CH3)3)* → AlH3* + N(CH3)3*", "rev-vdW-DF2": [0.22, 0.89, 4.6, 6.2, 7.3], "r²SCAN+rVV10": [0.28, 1.0, 3.4, 5.2, 6.5], "optB88-vdW": [0.21, 0.88, 4.8, 6.3, 7.4], "RPBE": [0.37, 0.71, 6.5, 7.8, 8.6], "bonds_at_the_saddle": "Al–N 3.74 Å", "log10_prefactor": 14.0}, {"step": "AlH3(N(CH3)3)* → AlH3(N(CH3)3)(g)", "rev-vdW-DF2": [3.66, 3.66, -21.1, -14.5, -9.9], "r²SCAN+rVV10": [4.23, 4.23, -27.2, -19.5, -14.2], "optB88-vdW": [3.49, 3.49, -19.3, -13.0, -8.6], "RPBE": [2.75, 2.75, -11.4, -6.5, -3.1], "log10_prefactor": 17.7}], "acac*": [{"step": "acac* → CH3CCHC(CH3)O* + O*", "rev-vdW-DF2": [-0.26, 0.33, 9.6, 10.2, 10.6], "r²SCAN+rVV10": [-0.3, 0.38, 9.1, 9.8, 10.2], "optB88-vdW": [-0.31, 0.25, 10.5, 10.9, 11.2], "RPBE": [-0.28, 0.42, 8.7, 9.4, 9.9], "bonds_at_the_saddle": "C–O 1.87 Å", "log10_prefactor": 13.1}, {"step": "acac* → CH3C(O)CHC(CH2)O* + H*", "rev-vdW-DF2": [-0.39, 0.64, 7.4, 8.4, 9.1], "r²SCAN+rVV10": [-0.47, 0.56, 8.2, 9.1, 9.7], "optB88-vdW": [-0.38, 0.67, 7.0, 8.1, 8.9], "RPBE": [-0.39, 0.62, 7.5, 8.5, 9.2], "bonds_at_the_saddle": "C–H 1.44 Å", "log10_prefactor": 14.0}], "CO*": [{"step": "CO* → CO(g)", "values": "as above"}, {"step": "CO* → C* + O*", "rev-vdW-DF2": [1.5, 2.81, -17.1, -12.0, -8.4], "r²SCAN+rVV10": [1.54, 3.0, -19.1, -13.7, -9.8], "optB88-vdW": [1.4, 2.82, -17.2, -12.1, -8.5], "RPBE": [2.09, 3.19, -21.1, -15.4, -11.3], "bonds_at_the_saddle": "C–O 1.79 Å", "log10_prefactor": 12.7}], "N(CH3)3*": [{"step": "N(CH3)3* → CH3N(CH2)CH3* + H*", "rev-vdW-DF2": [-0.3, 0.74, 7.8, 9.0, 9.8], "r²SCAN+rVV10": [-0.42, 0.69, 8.3, 9.4, 10.1], "optB88-vdW": [-0.18, 0.87, 6.5, 7.9, 8.8], "RPBE": [-0.08, 0.67, 8.6, 9.6, 10.3], "bonds_at_the_saddle": "C–H 1.80 Å", "log10_prefactor": 15.5}, {"step": "N(CH3)3* → N(CH3)3(g)", "values": "as above"}]}, "the_precursor_alone": {"about": "One dose and purge of the precursor on the clean face at 400 °C, in rev-vdW-DF2's simulation.", "gases_given_off_less_taken_up_per_nm2": {"H2(g)": 4.7, "CO(g)": 3.9, "Ir(acac)(CO)2(g)": -2.0, "CH3C(O)CHCCH2(g)": 0.079}, "left_on_each_nm2": {"O*": 3.8, "CHCCHCC*": 1.9, "Ir*": 0.063}, "one_of_its_routes": "Ir(acac)(CO)2(g) → Ir(s) + CHCCHCC* + 2 CO(g) + 5/2 H2(g) + 2 O*", "steps": [{"step": "Ir(acac)(CO)2(g) → Ir(acac)(CO)2*", "values": "as above"}, {"step": "Ir(acac)(CO)2* → Ir(acac)(CO)* + CO*", "values": "as above"}, {"step": "Ir(acac)(CO)* → Ir(CO)* + acac*", "values": "as above"}, {"step": "acac* → CH3CCHC(CH3)O* + O*", "values": "as above"}, {"step": "CH3CCHC(CH3)O* → CH3CCHCCH3* + O*", "rev-vdW-DF2": [-0.52, 0.48, 7.9, 8.7, 9.3], "r²SCAN+rVV10": [-0.55, 0.54, 7.2, 8.2, 8.9], "optB88-vdW": [-0.64, 0.41, 8.5, 9.3, 9.8], "RPBE": [-0.5, 0.62, 6.3, 7.4, 8.2], "bonds_at_the_saddle": "C–O 1.75 Å", "log10_prefactor": 12.9}, {"step": "CH3CCHCCH3* → CH3CCHCCH2* + H*", "rev-vdW-DF2": [0.3, 1.13, 2.0, 3.8, 5.1], "r²SCAN+rVV10": [0.23, 1.17, 1.6, 3.5, 4.8], "optB88-vdW": [0.42, 1.22, 1.0, 3.0, 4.4], "RPBE": [0.49, 1.3, 0.2, 2.3, 3.8], "bonds_at_the_saddle": "C–H 1.54 Å", "log10_prefactor": 13.7}, {"step": "CH3CCHCCH2* → CH3CCHCCH* + H*", "rev-vdW-DF2": [-0.34, 0.48, 9.0, 9.7, 10.2], "r²SCAN+rVV10": [-0.51, 0.48, 8.9, 9.6, 10.1], "optB88-vdW": [-0.25, 0.51, 8.6, 9.4, 9.9], "RPBE": [-0.24, 0.56, 8.1, 9.0, 9.6], "bonds_at_the_saddle": "C–H 1.55 Å", "log10_prefactor": 13.9}, {"step": "CH3CCHCCH* → CH2CCHCCH* + H*", "rev-vdW-DF2": [0.08, 0.88, 3.6, 5.0, 6.1], "r²SCAN+rVV10": [0.08, 0.93, 3.1, 4.6, 5.7], "optB88-vdW": [0.1, 0.94, 3.0, 4.5, 5.6], "RPBE": [0.25, 1.06, 1.7, 3.4, 4.7], "bonds_at_the_saddle": "C–H 1.52 Å", "log10_prefactor": 12.8}, {"step": "CH2CCHCCH* → CHCCHCCH* + H*", "rev-vdW-DF2": [-0.09, 0.53, 8.7, 9.4, 10.0], "r²SCAN+rVV10": [-0.15, 0.47, 9.3, 10.0, 10.5], "optB88-vdW": [0.01, 0.67, 7.2, 8.3, 9.0], "RPBE": [-0.05, 0.56, 8.4, 9.2, 9.8], "bonds_at_the_saddle": "C–H 1.48 Å", "log10_prefactor": 14.1}, {"step": "CHCCHCCH* → CHCCHCC* + H*", "rev-vdW-DF2": [0.14, 1.25, 1.5, 3.6, 5.2], "r²SCAN+rVV10": [0.01, 1.31, 1.0, 3.2, 4.8], "optB88-vdW": [0.19, 1.23, 1.8, 3.9, 5.3], "RPBE": [0.15, 1.25, 1.5, 3.6, 5.2], "bonds_at_the_saddle": "C–H 1.38 Å", "log10_prefactor": 14.7}, {"step": "Ir(CO)* → Ir* + CO*", "values": "as above"}, {"step": "CO* → CO(g)", "times": "2", "values": "as above"}, {"step": "2 H* → H2*, with no saddle by assumption", "times": "5/2", "values": "as above"}, {"step": "H2* → H2(g)", "times": "5/2", "values": "as above"}, {"step": "Ir* → Ir(s)", "values": "as above"}]}, "by_thermodynamics": {"about": "Each reactant's most favourable overall reaction by itself or with the film, whatever its rate, among the calculated solids and this network's gases, by rev-vdW-DF2's free energy at 300 °C.", "Ir(acac)(CO)2": {"reaction": "8/3 IrAl(s) + Ir(acac)(CO)2(g) → 4/3 Al2O3(s) + 11/3 Ir(s) + 21/4 C(s) + 7/4 CH4(g)", "electronic energy, and free energy at 200, 300 and 400 °C with each gas at 1 bar, in eV": {"rev-vdW-DF2": [-11.32, -10.96, -10.86, -10.76], "r²SCAN+rVV10": [-12.01, -11.65, -11.56, -11.46], "optB88-vdW": [-11.88, -11.52, -11.43, -11.33], "RPBE": [-7.73, -7.38, -7.28, -7.18]}, "agreement": "The functionals agree on the sign at 300 °C, where they differ by up to 4.28 eV, or 42% of its mean size."}, "AlH3(N(CH3)3)": {"reaction": "AlH3(N(CH3)3)(g) → AlN(s) + 3 CH4(g)", "electronic energy, and free energy at 200, 300 and 400 °C with each gas at 1 bar, in eV": {"rev-vdW-DF2": [-4.87, -5.97, -6.21, -6.44], "r²SCAN+rVV10": [-5.29, -6.39, -6.63, -6.86], "optB88-vdW": [-4.94, -6.04, -6.27, -6.5], "RPBE": [-4.98, -6.09, -6.32, -6.55]}, "agreement": "The functionals agree on the sign at 300 °C, where they differ by up to 0.42 eV, or 7% of its mean size."}}, "decomposition_in_the_gas": {"method": "Single points in Gaussian bases in our DFT code, on PBE0-D3(BJ) structures, for the single steps that a search with the learned potential OrbMol-v2 found likeliest. Saddles have transition-state theory's rates, and bonds that break without one a ceiling, from rejoining at every collision. The rates are for 10 Pa of the vapour in 100 Pa of N2, and are forward ones alone, so less is lost where the products rejoin. Surfaces, chains and routes of several steps aren't counted, and can be far faster. Against 5 measured rates of silanes' and aluminium alkyls' eliminations at high pressure, the rates were off by a mean factor of 18.1 in ωB97M-V, 19.8 in PBE0-D3(BJ) and 86.0 in r²SCAN-D4. As free-energy barriers, in ωB97M-V, 8 differences between them of over 0.2 eV (0.68 on average) were 29% off, and 100% had the right sign. So ωB97M-V missed our pass mark (tenfold, with differences under 50% off and 85% right in sign). No transition metal's rate was checked, nor the slowing at low pressure. These rates aren't in the simulation.", "Ir(acac)(CO)2": {"fastest_at_400_°C": "Ir(acac)(CO)2 → Ir(acac)(CO) + CO", "log10 of a ceiling on the calculated channels' forward rate per second at 200, 300 and 400 °C": {"ωB97M-V": [-11.7, -6.4, -2.7], "PBE0-D3(BJ)": [-14.8, -9.0, -5.0], "r²SCAN-D4": [-15.8, -9.8, -5.7], "ωB97M(2)": [-13.8, -8.1, -4.2], "CCSD(T)": [-12.9, -7.4, -3.6]}}, "AlH3(N(CH3)3)": {"fastest_at_400_°C": "AlH3(N(CH3)3) → AlH3 + N(CH3)3", "log10 of a ceiling on the calculated channels' forward rate per second at 200, 300 and 400 °C": {"ωB97M-V": [2.3, 4.2, 5.3], "PBE0-D3(BJ)": [2.3, 4.2, 5.3], "r²SCAN-D4": [2.0, 4.1, 5.2], "ωB97M(2)": [2.2, 4.2, 5.3], "CCSD(T)": [2.1, 4.1, 5.3]}}}}, "simulated_growth": {"about": "Simulated every 25 °C. Growth is the metal's atoms a nm² in the last cycle, and counts from 0.15. It's unlimited, as in chemical vapour deposition, if it's over 30 or if a dose of the precursor by itself still deposits over a quarter as much after 200 to 1,900 s of it, on the shared steps, which lack any traps or routes that this cycle's add. That deposit may then still be changing, by tenfold or more. What one reactant deposits otherwise is named at about that share, and etching is a net loss of the metal. Such rates assume an endless supply of gas. Self-limited growth needn't be saturated, since the cycle may clear the residues that stop a reactant by itself. A window is where growth is self-limited, the metal's share of the deposit is within 9 at.% of the film's, the precursor doesn't go on depositing with its residues, and no foreign solid is named. One is named only if it's favoured at the end of every dose (in unlimited growth, of the precursor's), among the elements and the incomplete set of compounds, nearly all binary, that were calculated. The face also has to hold over one atom a nm² of each of its foreign elements, even if only in whole ligands, so a solid may be favoured within a window too. Of several, the one that gains most for each of its atoms is named, though another may be more stable. All four functionals put every checked deposition from a halide, a carbonyl or RuO4 too far uphill, by about half of its enthalpy's mean size, so a lack of growth, or etching, may be false even where they agree.", "doubt": "Any metal from the precursor by itself grows at this compound face's rates, though it would soon cover the face, so such growth may be false. The precursor's carbon has no sink in the model's main runs, so any that stays shuts the face, and limits the growth by assumption. A lack of deposition by the precursor alone, or a window's upper end, is therefore no sign that it's stable. In the other limit, if its carbon can also become graphite with no barrier, which may be too easy, the precursor alone still stops up to 650 °C in rev-vdW-DF2. Other residues, or fragments that don't reach bare C, can still shut the face, so that is no sign of stability either.", "rev-vdW-DF2": {"outcomes": {"50 to 75 °C": "no growth of IrAl, with solid Al2O3 favoured", "100 to 250 °C": "the cycles deposit an excess of the co-reactant's metal, with solid Al2O3 favoured; the co-reactant by itself, from the clean face, goes on depositing its own metal", "275 °C": "the cycles deposit an excess of the co-reactant's metal, off the film's composition, with solid Al2O3 favoured; the co-reactant by itself, from the clean face, goes on depositing its own metal", "300 °C": "the cycles deposit an excess of the co-reactant's metal, off the film's composition, with solid C favoured; the co-reactant by itself, from the clean face, goes on depositing its own metal", "325 to 350 °C": "the cycles deposit an excess of the co-reactant's metal, with solid C favoured; the co-reactant by itself, from the clean face, goes on depositing its own metal", "375 to 500 °C": "the cycles deposit an excess of the co-reactant's metal, off the film's composition, with solid C favoured; the co-reactant by itself, from the clean face, goes on depositing its own metal", "525 to 650 °C": "the cycles deposit an excess of the co-reactant's metal, with solid C favoured; the co-reactant by itself, from the clean face, goes on depositing its own metal"}, "°C": [100, 150, 200, 250, 300, 350, 400], "Ir in a cycle": [0.016, 0, 0, 0.0078, 0.33, 0.1, 0.3], "Al in a cycle": [2.0, 61, 1400, 19000, 160000, 980000, 4500000], "Ir from the precursor alone, with no sink for its carbon": [0.0086, 0, 0, 0, 0, 0, 0], "Ir from the precursor alone, if its residues can form solids, and its carbon graphite, with no barrier": [0.0086, 0, 0, 0, 0, 0, 0], "atoms from AlH3(N(CH3)3) alone, in one dose after a long exposure of the clean face": [1.4, 62, 1400, 19000, 160000, 980000, 4500000], "still_changing_in_the_last_cycle": "275 to 300 °C", "C left in broken ligands by its first dose": [6.8, 6.9, 10, 9.8, 9.3, 9.3, 9.4], "at_75_°C_where_the_cycles_give_no_growth": {"left_on_each_nm2": {"H*": 6.0, "Al*": 5.7, "Al(N(CH3)3)*": 3.4, "O*": 2.2}, "most_limiting_step": "Ir(CO)* → Ir* + CO*, in the dose and purge of AlH3(N(CH3)3). Its barrier on the bare face is 0.66 eV. Made ten times faster both ways, it raises the growth a few cycles later from 0.0013 to 0.0076, the most of 21 tried that pile up no residue. Over the last 20 of 200 more cycles the mean growth is 0.0032 with that haste, and 0.0014 without. It makes a bare adatom, which real growth may not need."}}, "r²SCAN+rVV10": {"outcomes": {"50 to 150 °C": "no growth of IrAl, with solid Al2O3 favoured", "175 °C": "no growth of IrAl, with solid Al2O3 favoured; the co-reactant by itself, from the clean face, goes on depositing its own metal", "200 to 375 °C": "the cycles deposit an excess of the co-reactant's metal, with solid Al2O3 favoured; the co-reactant by itself, from the clean face, goes on depositing its own metal", "400 °C": "the cycles deposit an excess of the co-reactant's metal, with solid AlN favoured; the co-reactant by itself, from the clean face, goes on depositing its own metal", "425 to 650 °C": "the cycles deposit an excess of the co-reactant's metal, with solid C favoured; the co-reactant by itself, from the clean face, goes on depositing its own metal"}, "°C": [100, 150, 200, 250, 300, 350, 400], "Ir in a cycle": [0.0051, 0, 0, 0, 0.015, 0.088, 0.043], "Al in a cycle": [0, 0.076, 3.6, 58, 790, 7400, 48000], "Ir from the precursor alone, with no sink for its carbon": [0, 0, 0, 0, 0, 0, 0], "Ir from the precursor alone, if its residues can form solids, and its carbon graphite, with no barrier": [0, 0, 0, 0, 0, 0, 0], "atoms from AlH3(N(CH3)3) alone, in one dose after a long exposure of the clean face": [0, 0.071, 3.3, 60, 790, 7400, 48000], "still_changing_in_the_last_cycle": "150 °C", "C left in broken ligands by its first dose": [8.2, 8.1, 9.2, 11, 11, 11, 10], "at_175_°C_where_the_cycles_give_no_growth": {"left_on_each_nm2": {"Al*": 16, "H*": 5.6, "O*": 3.4, "Al(N(CH3)3)*": 3.3}, "most_limiting_step": "None was confirmed. Making Ir(acac)(CO)* → Ir(CO)* + acac* ten times faster both ways raises the growth a few cycles later from 0.00089 to 0.0028, the most of 18 tried that pile up no residue, but that gain fades. Over the last 20 of 200 more cycles the mean growth is 6.6e-05 with that haste, and 2.1e-05 without. No other step was followed so long."}}, "optB88-vdW": {"outcomes": {"50 °C": "no growth of IrAl, with solid Al2O3 favoured", "75 to 100 °C": "the cycles deposit an excess of the co-reactant's metal, with solid Al2O3 favoured; the co-reactant by itself, from the clean face, goes on depositing its own metal", "125 to 325 °C": "the cycles deposit an excess of the co-reactant's metal, off the film's composition, with solid Al2O3 favoured; the co-reactant by itself, from the clean face, goes on depositing its own metal", "350 °C": "the cycles deposit an excess of the co-reactant's metal, off the film's composition, with solid C favoured; the co-reactant by itself, from the clean face, goes on depositing its own metal", "375 to 400 °C": "the cycles deposit an excess of the co-reactant's metal, off the film's composition, with solid AlN favoured; the co-reactant by itself, from the clean face, goes on depositing its own metal", "425 to 500 °C": "the cycles deposit an excess of the co-reactant's metal, off the film's composition, with solid C favoured; the co-reactant by itself, from the clean face, goes on depositing its own metal", "525 to 650 °C": "the cycles deposit an excess of the co-reactant's metal, with solid C favoured; the co-reactant by itself, from the clean face, goes on depositing its own metal"}, "°C": [100, 150, 200, 250, 300, 350, 400], "Ir in a cycle": [0.027, 0.52, 1.2, 2.4, 2.8, 1.3, 2.3], "Al in a cycle": [7.4, 240, 5100, 60000, 460000, 2600000, 11000000], "Ir from the precursor alone, with no sink for its carbon": [0.0085, 0, 0, 0, 0, 0, 0], "Ir from the precursor alone, if its residues can form solids, and its carbon graphite, with no barrier": [0.0085, 0, 0, 0, 0, 0, 0], "atoms from AlH3(N(CH3)3) alone, in one dose after a long exposure of the clean face": [6.7, 240, 5100, 60000, 460000, 2600000, 11000000], "still_changing_in_the_last_cycle": "150 to 200 and 275 °C", "C left in broken ligands by its first dose": [6.2, 6.8, 10, 9.9, 9.7, 9.7, 9.6], "at_50_°C_where_the_cycles_give_no_growth": {"left_on_each_nm2": {"H*": 5.8, "Al*": 4.0, "Al(N(CH3)3)*": 3.4, "O*": 2.4}, "most_limiting_step": "Ir(CO)* → Ir* + CO*, in the dose and purge of AlH3(N(CH3)3). Its barrier on the bare face is 0.73 eV. Made ten times faster both ways, it raises the growth a few cycles later from 6.2e-05 to 0.00026, the most of 1 tried that pile up no residue. Over the last 20 of 200 more cycles the mean growth is 0.00018 with that haste, and 6.2e-05 without. It makes a bare adatom, which real growth may not need."}}, "RPBE": {"outcomes": {"50 °C": "no growth of IrAl, with solid Al2O3 favoured", "75 °C": "no growth of IrAl, with solid Al2O3 favoured; the co-reactant by itself, from the clean face, goes on depositing its own metal", "100 to 150 °C": "the cycles deposit an excess of the co-reactant's metal, with solid Al2O3 favoured; the co-reactant by itself, from the clean face, goes on depositing its own metal", "175 °C": "the cycles deposit an excess of the co-reactant's metal, off the film's composition, with solid Al2O3 favoured; the co-reactant by itself, from the clean face, goes on depositing its own metal", "200 to 225 °C": "the cycles deposit an excess of the co-reactant's metal, with solid Al2O3 favoured; the co-reactant by itself, from the clean face, goes on depositing its own metal", "250 to 300 °C": "the cycles deposit an excess of the co-reactant's metal, with solid C favoured; the co-reactant by itself, from the clean face, goes on depositing its own metal", "325 °C": "the cycles deposit an excess of the co-reactant's metal, off the film's composition, with solid C favoured; the co-reactant by itself, from the clean face, goes on depositing its own metal", "350 to 400 °C": "the cycles deposit an excess of the co-reactant's metal, off the film's composition, with solid AlN favoured; the co-reactant by itself, from the clean face, goes on depositing its own metal", "425 to 450 °C": "the cycles deposit an excess of the co-reactant's metal, off the film's composition, with solid AlN favoured; a dose converts or removes nearly all of the main solid within reach, so the amounts may depend on that assumed depth; the co-reactant by itself, from the clean face, goes on depositing its own metal", "475 to 650 °C": "the cycles deposit an excess of the co-reactant's metal, off the film's composition, with solid C favoured; a dose converts or removes nearly all of the main solid within reach, so the amounts may depend on that assumed depth; the co-reactant by itself, from the clean face, goes on depositing its own metal"}, "°C": [100, 150, 200, 250, 300, 350, 400], "Ir in a cycle": [0, 0.1, 0.13, 0.081, 0.14, 2.1, 3.0], "Al in a cycle": [2.5, 100, 2400, 30000, 250000, 1400000, 6400000], "Ir from the precursor alone, with no sink for its carbon": [0.011, 0.0068, 0, 0, 0, 0, 0], "Ir from the precursor alone, if its residues can form solids, and its carbon graphite, with no barrier": [0.011, 0.0068, 0, 0, 0, 0, 0], "atoms from AlH3(N(CH3)3) alone, in one dose after a long exposure of the clean face": [2.5, 100, 2400, 30000, 250000, 1400000, 6400000], "still_changing_in_the_last_cycle": "75 and 200 °C", "C left in broken ligands by its first dose": [5.9, 4.7, 5.3, 8.8, 9.1, 8.8, 7.6], "at_75_°C_where_the_cycles_give_no_growth": {"left_on_each_nm2": {"Al*": 16, "Al(N(CH3)3)*": 3.4, "O*": 2.4, "H*": 1.1}, "most_limiting_step": "None was confirmed. Making Ir(CO)* → Ir* + CO* ten times faster both ways raises the growth a few cycles later from 0.0032 to 0.011, the most of 17 tried that pile up no residue, but that gain fades. Over the last 20 of 200 more cycles the mean growth is 0.00032 with that haste, and 0.0014 without. No other step was followed so long."}}, "rev-vdW-DF2, if every adsorbate crowds every other": {"50 to 125 °C": "the cycles deposit an excess of the co-reactant's metal; the co-reactant by itself, from the clean face, goes on depositing its own metal", "150 to 200 °C": "the cycles deposit an excess of the co-reactant's metal, with solid Al2O3 favoured; the co-reactant by itself, from the clean face, goes on depositing its own metal", "225 to 650 °C": "the cycles deposit an excess of the co-reactant's metal; the co-reactant by itself, from the clean face, goes on depositing its own metal"}}, "one_simulated_cycle": {"about": "Cycle 100 of rev-vdW-DF2's simulation at 275 °C, on each nm². Only the largest amounts are given.", "doses": [{"dose": "Ir(acac)(CO)2", "gases_given_off_less_taken_up": {"CO(g)": 0.42, "Ir(acac)(CO)2(g)": -0.21, "H2(g)": 0.15, "N(CH3)3(g)": 0.11}, "left_after_its_purge": {"Al*": 16, "AlH*": 5.0, "O*": 2.7, "CHCCHCC*": 2.3, "Al(N(CH3)3)*": 0.47, "Al(acac)*": 0.2}, "change_in_solids": {"Al(s)": -0.75, "Ir2Al9(s)": 0.1}}, {"dose": "AlH3(N(CH3)3)", "gases_given_off_less_taken_up": {"H2(g)": 86000, "AlH3(N(CH3)3)(g)": -58000, "N(CH3)3(g)": 58000, "AlH2(acac)(g)": 0.2, "CH4(g)": 0.2, "HCN(g)": 0.1, "H2O(g)": 0.016}, "left_after_its_purge": {"Al*": 16, "AlH*": 5.3, "O*": 2.7, "CHCCHCC*": 2.3, "Al(N(CH3)3)*": 0.58}, "change_in_solids": {"Al(s)": 58000}}], "atoms_still_piling_up_in_each_cycle": {"C": 0.018, "H": 0.0064}}, "simulated_window_up_to_400_°C": {"rev-vdW-DF2": "none", "r²SCAN+rVV10": "none", "optB88-vdW": "none", "RPBE": "none", "agreement": "No functional has one.", "rev-vdW-DF2, if every adsorbate crowds every other": "none", "rev-vdW-DF2, if the steps whose tops weren't found have no barrier": "none"}}